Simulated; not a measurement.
{"material": "amorphous B₄₅C₄₀N₁₅ at 2.790 g/cm³", "family": "covalent amorphous films", "design": {"base": "B", "second": "N", "second_percent": 15, "third": "C", "third_percent": 40, "fourth": null, "fourth_percent": 0, "packing": 88}, "nominal_atomic_percent": {"B": 45.0, "C": 40.0, "N": 15.0}, "method": "One cell of this glass, which learned potentials quenched from the melt and DFT then relaxed. One cell's values scatter about the glass's. Springs hindered gas molecules from forming while it was hot, and where there is Si they also hinder any O from bonding to C or H. The density is an input. So fast a quench leaves far more dangling bonds than a real film has, and the composition may really crystallise or unmix. VASP then calculated the cells in r²SCAN+rVV10 at one k-point, without spin. A cell counts as relaxed if no force is over 0.15 eV/Å. A learned potential proposes how the ions follow a strain or a field, and directions in which it slides are pinned. That can leave one cell's modulus a fifth too high. The moduli are Voigt's averages, an upper bound. Neighbours are counted within 0.4 Å of the sum of their covalent radii but not across four-membered rings, and their means are over the atoms other than hydrogen. The mean bond length averages each kind of bond's median, and leaves out bonds to hydrogen. The formation energy is from the elements' crystals and molecules, whose runs had their own cutoff and k-meshes, with no correction. The electrons' responses are plain r²SCAN's. The spectrum is of independent electrons on a finer mesh, with the empty bands raised by HSE06's shift. The index is at 633 nm, from ε∞ in a finite field, with that spectrum's dispersion. A defect's absorption can pull a cell's index below √ε∞.", "check_against_measurements": {"summary": "Against measurements on deposited films, at their measured densities, this method's mean error, and its root-mean-square error in a change, were: Young's modulus 15% high and 31% (9 cases, and 4 with no value); index 31% high and 76% (10 cases, and 7 with no value); dielectric constant κ 4% low and 23% (13 cases, and 1 with no value). Over amorphous materials of all sorts, they were 1% high and 2% for 50 bond lengths, and 1% high and 13% for 53 coordination numbers. The index did no better than predicting no change. No formation energy or thermal conductivity was compared.", "properties": {"Young's modulus": {"bar": "missed, with an error in a change of 31%, against a bar of 22% and 143% for predicting no change", "least_change_taken_as_resolved": "37%"}, "dielectric constant κ": {"bar": "missed, with an error in a change of 23%, against a bar of 15% and 40% for predicting no change", "least_change_taken_as_resolved": "27%"}, "mean bond length": {"bar": "missed, with an error in a change of 2.7% among films, against a bar of 2% and 22% for predicting no change", "least_change_taken_as_resolved": "4%"}, "mean coordination number": {"bar": "missed, with an error in a change of 13% (15% among films), against a bar of 10% and 69% for predicting no change", "least_change_taken_as_resolved": "17%"}}, "failed": {"refractive index": "an error in a change of 76%, against a bar of 3.5% and 18% for predicting no change"}}, "atoms_in_the_cell": {"B": 45, "C": 40, "N": 15}, "density_g_per_cm3": 2.79, "youngs_modulus_gpa": 399.855, "mean_coordination": 3.72, "mean_bond_length_angstrom": 1.566, "formation_energy_ev_per_atom": 0.041, "pressure_gpa": 10.855, "bulk_modulus_gpa": 269.249, "shear_modulus_gpa": 159.624, "hse06_gap_between_levels_at_gamma_ev": 0.866, "failures": ["It gave no response to a field. Its ε∞ was very uneven or far too large, as a level in the gap can make it, and is left out."], "structure_from_the_learned_potential": {"cubic_cell_side_angstrom": 8.881, "positions_angstrom": {"B": [[6.541, 8.546, 8.83], [0.447, 2.718, 5.982], [1.43, 0.836, 4.37], [1.125, 0.477, 2.606], [3.859, 1.149, 3.767], [3.43, 6.773, 6.951], [1.552, 1.305, 7.762], [8.368, 6.67, 0.605], [0.9, 7.394, 5.104], [2.996, 8.445, 5.901], [6.727, 7.503, 2.23], [6.885, 4.858, 0.898], [7.995, 4.238, 7.542], [3.901, 6.091, 2.114], [7.923, 1.888, 4.124], [8.064, 0.457, 5.935], [2.38, 2.725, 3.42], [4.337, 7.24, 4.26], [5.399, 2.09, 3.119], [4.854, 4.328, 5.232], [0.176, 8.274, 7.58], [3.017, 4.739, 6.602], [4.787, 3.24, 7.583], [3.771, 5.245, 8.832], [8.356, 5.633, 2.808], [5.442, 1.623, 5.765], [3.496, 7.464, 0.65], [4.418, 3.532, 1.671], [4.212, 0.814, 7.737], [7.745, 7.49, 4.737], [7.855, 6.809, 7.112], [1.042, 5.815, 7.719], [2.577, 7.696, 3.525], [7.456, 1.917, 7.506], [3.039, 2.519, 5.822], [1.374, 7.168, 1.206], [8.838, 7.283, 3.484], [4.472, 8.117, 1.906], [7.075, 4.735, 4.125], [8.152, 3.583, 2.638], [1.077, 4.461, 1.083], [5.502, 7.638, 6.697], [2.22, 3.344, 8.033], [0.118, 5.234, 5.42], [6.209, 5.196, 7.191]], "C": [[5.631, 3.619, 2.743], [0.369, 3.783, 4.819], [1.678, 8.5, 7.986], [1.136, 1.767, 0.37], [8.607, 7.893, 6.08], [5.899, 8.622, 1.45], [6.662, 0.971, 6.567], [7.496, 1.802, 0.153], [2.79, 0.144, 7.272], [3.282, 1.444, 1.279], [1.825, 2.492, 6.822], [1.549, 5.959, 5.304], [2.151, 5.98, 6.64], [7.976, 7.828, 8.585], [7.922, 3.407, 4.198], [7.454, 0.854, 2.998], [2.014, 0.762, 1.269], [6.193, 1.149, 2.097], [8.025, 5.978, 4.343], [8.662, 5.454, 6.942], [6.41, 2.264, 0.996], [4.24, 7.545, 5.791], [3.225, 6.121, 3.544], [6.834, 3.557, 1.8], [8.654, 1.071, 2.178], [5.065, 2.673, 0.322], [0.963, 5.912, 0.384], [1.209, 7.653, 2.643], [5.732, 0.062, 7.526], [2.411, 5.084, 4.338], [5.548, 4.751, 3.834], [7.419, 8.237, 3.427], [4.137, 1.536, 0.234], [3.486, 2.323, 2.386], [3.329, 4.193, 5.263], [1.422, 4.007, 3.683], [4.832, 6.057, 3.421], [8.651, 1.585, 0.88], [7.351, 6.157, 1.693], [0.55, 4.452, 2.512]], "N": [[2.001, 8.358, 4.827], [0.072, 1.356, 5.12], [5.49, 4.174, 6.54], [3.907, 4.916, 1.279], [2.666, 1.759, 4.541], [6.868, 4.655, 8.392], [6.413, 6.555, 6.812], [3.824, 6.636, 8.378], [1.485, 3.253, 0.366], [8.241, 2.968, 6.994], [5.134, 1.544, 4.416], [3.473, 4.162, 7.869], [3.874, 8.509, 3.254], [2.077, 8.303, 0.492], [4.323, 2.054, 6.655]]}}, "structure_relaxed_by_dft": {"cubic_cell_side_angstrom": 8.881, "positions_angstrom": {"B": [[6.522, 8.493, 8.808], [0.491, 2.688, 5.996], [1.415, 0.806, 4.353], [1.094, 0.5, 2.578], [3.905, 0.848, 4.052], [3.365, 7.08, 7.034], [1.444, 1.412, 7.85], [8.348, 6.694, 0.607], [1.01, 7.367, 5.303], [3.072, 8.414, 5.813], [6.665, 7.467, 2.235], [6.843, 4.86, 0.904], [8.108, 4.202, 7.545], [4.003, 5.865, 2.257], [7.962, 1.875, 4.108], [8.048, 0.45, 5.9], [2.403, 2.748, 3.385], [4.408, 7.17, 4.236], [5.58, 2.003, 3.223], [4.847, 4.312, 5.256], [0.16, 8.275, 7.563], [3.077, 4.797, 6.632], [4.794, 3.228, 7.578], [3.853, 5.322, 8.805], [8.247, 5.536, 2.832], [5.462, 1.61, 5.825], [3.467, 7.634, 0.559], [4.426, 3.537, 1.58], [4.205, 0.755, 7.688], [7.647, 7.464, 4.73], [7.852, 6.822, 7.134], [1.109, 5.868, 7.761], [2.507, 7.614, 3.49], [7.441, 1.966, 7.524], [3.054, 2.52, 5.826], [1.324, 7.262, 1.181], [8.681, 7.175, 3.261], [4.428, 8.156, 1.883], [7.112, 4.705, 4.077], [8.053, 3.695, 2.665], [1.065, 4.545, 1.112], [5.521, 7.624, 6.653], [2.235, 3.412, 8.027], [0.054, 5.197, 5.397], [6.245, 5.165, 7.161]], "C": [[5.563, 3.523, 2.828], [0.373, 3.763, 4.847], [1.619, 8.704, 7.923], [1.109, 1.891, 0.414], [8.594, 7.875, 6.047], [5.849, 8.61, 1.433], [6.698, 0.969, 6.585], [7.488, 1.893, 0.178], [2.903, 8.732, 7.211], [3.254, 1.504, 1.293], [1.861, 2.483, 6.856], [1.536, 5.925, 5.364], [2.209, 6.036, 6.703], [7.963, 7.837, 8.576], [7.918, 3.358, 4.229], [7.445, 0.822, 2.969], [1.974, 0.842, 1.278], [6.175, 1.127, 2.08], [8.017, 6.006, 4.375], [8.725, 5.506, 6.951], [6.378, 2.254, 1.015], [4.36, 7.597, 5.679], [3.134, 6.056, 3.52], [6.728, 3.558, 1.799], [8.635, 1.065, 2.181], [5.053, 2.649, 0.296], [0.962, 5.975, 0.416], [1.122, 7.689, 2.637], [5.743, 0.042, 7.526], [2.388, 5.023, 4.362], [5.56, 4.672, 3.88], [7.365, 8.224, 3.433], [4.126, 1.514, 0.209], [3.285, 2.632, 2.124], [3.323, 4.176, 5.299], [1.403, 3.971, 3.7], [4.909, 5.985, 3.451], [8.627, 1.678, 0.905], [7.313, 6.165, 1.667], [0.528, 4.435, 2.525]], "N": [[1.98, 8.305, 4.8], [0.1, 1.311, 5.101], [5.54, 4.135, 6.538], [4.125, 4.949, 1.217], [2.705, 1.703, 4.466], [7.019, 4.643, 8.38], [6.429, 6.526, 6.81], [3.834, 6.712, 8.421], [1.499, 3.355, 0.376], [8.293, 2.942, 7.006], [5.155, 1.431, 4.447], [3.517, 4.206, 7.872], [3.847, 8.431, 3.257], [2.051, 8.413, 0.463], [4.323, 2.027, 6.673]]}}, "run_times": ["melt and quenches on learned NEPs in LAMMPS, and an anneal on PET-MAD-S 1.6, 6 runs (100 atoms): 8,362 to 11,334 s each on 4 vCPUs (AMD EPYC).", "r²SCAN+rVV10 relaxation in VASP, 5 runs (100 atoms): 341 to 1,045 s each on 16 vCPUs (AMD EPYC, Intel Xeon).", "r²SCAN response to a field in VASP, 4 runs (100 atoms): 342 to 1,012 s each on 16 vCPUs (AMD EPYC, Intel Xeon).", "r²SCAN+rVV10 force constants in VASP, 4 runs (100 atoms): 253 to 649 s each on 16 vCPUs (AMD EPYC, Intel Xeon).", "r²SCAN+rVV10 elastic constants in VASP, 4 runs (100 atoms): 472 to 767 s each on 16 vCPUs (AMD EPYC, Intel Xeon).", "HSE06 levels in VASP, 4 runs (100 atoms): 39 to 70 s each on 16 vCPUs (AMD EPYC, Intel Xeon).", "r²SCAN optical spectrum in VASP, 4 runs (100 atoms): 222 to 294 s each on 16 vCPUs (AMD EPYC).", "r²SCAN+rVV10 elastic constants in VASP, with no result: 363 s on 16 vCPUs (AMD EPYC)."]}